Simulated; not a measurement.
{"formula": "Y2MgMnO6", "space_group": "P2_1/c", "property": "a calculation that gave no result", "of": {"calculation": "magnetocrystalline anisotropy", "settings": {"functional": "r2SCAN", "self-consistent": false}}, "method": {"name": "magnetocrystalline anisotropy, for the crystal as relaxed in r²SCAN+U (U = 1.7 eV on Mn)", "program": "dft"}, "notes": ["The remaining notes are on the crystal's structure and ground state.", "In our tests on oxides, the gap in r²SCAN with a U missed measured ones by 0.5 eV on average, and was about as often too wide as too narrow.", "r²SCAN+U can choose the wrong magnetic order, or give one to a crystal that really has none."], "caution": "The crystal's structure or ground state is in some doubt; see the notes after the results.", "structure": {"cell": {"a": 5.242, "b": 5.521, "c": 9.165, "beta": 124.85}, "sites": [["Y", "4e", 0.2319, 0.0665, 0.7488], ["Mg", "2a", 0, 0, 0], ["Mn", "2d", 0.5, 0, 0.5], ["O", "4e", 0.1545, 0.1888, 0.4489], ["O", "4e", 0.2595, 0.7093, 0.444], ["O", "4e", 0.3629, 0.0355, 0.2594]], "relaxed_in": "r²SCAN+U (U = 1.7 eV on Mn)", "starting_structure": "a calculated one from the Alexandria database"}, "ground_state": {"method": "r²SCAN+U", "program": "dft", "energy_above_hull_meV_per_atom": 0, "magnetic_order": "ferromagnetic", "kind_of_order_is_decided_in_this_method": false}, "notes_on_the_results": {"notes": ["The anisotropy is not settled, since second variation comes out unstable, and self-consistent runs alone aren't made for an order of so low a symmetry. The finest k-mesh has 54 points, with a smearing of 0.05 eV. An unstable response may be the method's fault, or the calculated collinear order may be no minimum.", "The remaining notes are on the crystal's structure and ground state.", "The magnetic order is undecided, since the lowest states are too close to rank with confidence.", "The gap depends on the order: in r²SCAN+U and on the same k-points, another state, with opposed spins and no net moment, has a gap that is 0.16 eV wider."]}, "run_times": {"this_calculation": ["r²SCAN single point with force-theorem magnetic anisotropy, stopped by an error, 3 runs (20 atoms, 54 k-points, spin-polarised): 27 to 57 s each on 16 vCPUs (AMD EPYC), summing to 2.0 min.", "r²SCAN single point (20 atoms, 54 k-points, spin-polarised): 44 s on 4 vCPUs (AMD EPYC).", "pymatgen, Ewald sums of magnetic dipoles: 1 s on 4 vCPUs (Intel Xeon).", "Together these used 34 vCPU-minutes."]}}